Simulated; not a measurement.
{"formula": "C10H8Cu2N8", "space_group": "P2_1/c", "property": "Bader charges", "method": {"name": "r²SCAN+rVV10, with Bader's analysis of the density", "program": "our DFT code", "known_error": "In our tests on over 100 crystals, our DFT code's and VASP's mean charges of an element differed by 0.01 e in the median, and by about 0.3 e at most, in perchlorates, where our DFT code's match a calculation with all the electrons."}, "notes": ["Sites are numbered by element in the order of the structure's list, and are given only where an element's atoms differ by 0.05 e or more.", "A Bader charge is not an oxidation state: in a salt it's usually smaller, and in an alloy it also counts how the atoms share the space.", "Our own script averages the atoms' charges, and gives any maximum of the density on a bond between two like atoms of a non-metal or metalloid to those atoms.", "The remaining notes are on the crystal's structure and ground state.", "r²SCAN makes azides too stable beside N₂. So an azide can seem stable though the real one would release energy by giving off N₂."], "caution": "The crystal's structure or ground state is in some doubt; see the notes after the results.", "structure": {"cell": {"a": 8.8, "b": 7.762, "c": 10.03, "beta": 124.87}, "sites": [["Cu", "4e", 0.0478, 0.1405, 0.1107], ["C", "4e", 0.2551, 0.0633, 0.6232], ["C", "4e", 0.3238, 0.1851, 0.0475], ["C", "4e", 0.3563, 0.5328, 0.0837], ["C", "4e", 0.427, 0.228, 0.5053], ["C", "4e", 0.4461, 0.0486, 0.5223], ["N", "4e", 0.0968, 0.6884, 0.3084], ["N", "4e", 0.1131, 0.7102, 0.7307], ["N", "4e", 0.1347, 0.614, 0.6512], ["N", "4e", 0.2375, 0.2354, 0.6059], ["H", "4e", 0.1857, 0.0027, 0.6719], ["H", "4e", 0.3058, 0.0464, 0.0334], ["H", "4e", 0.3614, 0.6706, 0.1009], ["H", "4e", 0.4925, 0.1982, 0.9598]], "relaxed_in": "r²SCAN+rVV10", "starting_structure": "a measured one from the Crystallography Open Database"}, "values": {"mean_charges_e": {"Cu": 0.8, "C": 0.2, "N": -0.54, "H": 0.08}, "charges_of_unlike_sites_e": {"C1": 0.51, "C2": 0.52, "C3": -0.02, "C4": -0.02, "C5": 0.01, "N1": -0.29, "N2": -0.2, "N3": -0.33, "N4": -1.32}, "mean_basin_volumes_Å3": {"Cu": 13.4, "C": 10.1, "N": 13.0, "H": 6.1}}, "ground_state": {"method": "r²SCAN+rVV10", "program": "our DFT code", "energy_above_hull_meV_per_atom": 318, "magnetic_order": "none"}, "notes_on_the_results": {"notes": ["The remaining notes are on the crystal's structure and ground state.", "Its volume ends 8% smaller than in the measured structure from which it began.", "At its size, the gap in r²SCAN+rVV10 is typically 20 to 40% too narrow, by our tests, and can be under half the real one."]}, "run_times": {"this_property": ["Our DFT code, r²SCAN+rVV10 single point with Bader charges (56 atoms, 72 k-points): 36 s on 16 vCPUs (AMD EPYC)."]}}